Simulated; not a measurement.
{"formula": "Y2TaRu3", "space_group": "Cmmm", "property": "optical response and colour of a metal", "method": {"name": "r²SCAN", "program": "dft", "known_error": "In our tests on 21 metals, its reflectance near 633 nm missed the measured one by 4 percentage points in the median, but by 19 to 28 in copper, TiN and AuAl₂, and in an earlier test by 38 in VN."}, "notes": ["The spectrum is that of independent particles, without local fields or spin–orbit coupling. The free electrons' damping isn't calculated, but taken as 0.1 eV. The transitions between bands are smeared by 0.1 eV, and their lifetimes, which would smooth peaks and dips, are left out.", "A reflectance is a flat surface's at normal incidence, and the colour is that of its mirror reflection in daylight. They and ε are means over polarisations. The film is free-standing and has that mean ε, and the sunlight is AM1.5G. The sphere is far smaller than the wavelength, and a value for a range is a mean over photon energy. The dip is the lowest clear local minimum from 390 to 750 nm, and its place is only rough.", "The lowest plasmon is taken as the first energy at which ε₁ rises through zero with an ε₂ under 2, or under 5 if that zero is sharp. The strongest peak of energy loss can lie far higher. Over 8 eV ε₁ often grazes zero, so the plasmon can be many eV wide, and another zero could have counted. Its energy hasn't been tested against measurement."], "structure": {"cell": {"a": 4.65, "b": 13.951, "c": 6.72}, "sites": [["Y", "2a", 0, 0, 0], ["Y", "2d", 0, 0, 0.5], ["Y", "4i", 0, 0.3341, 0], ["Ta", "4j", 0, 0.3315, 0.5], ["Ru", "4l", 0, 0.5, 0.27], ["Ru", "8n", 0, 0.1738, 0.2767]], "relaxed_in": "r²SCAN", "starting_structure": "a guess, made by putting other elements into another crystal's structure, and relaxing or resizing it with learned potentials"}, "values": {"unscreened_plasma_energy_of_free_electrons_eV": 4.72, "least_unscreened_plasma_energy_over_polarisations_eV": 4.59, "polarisation_of_plasmon_and_onset": "none, as they are those of the mean ε", "lowest_plasmon_eV": 12.08, "interband_onset_eV": null, "reflectance_percent": {"450 nm": 46, "550 nm": 48, "633 nm": 52, "650 nm": 53}, "permittivity_at_633_nm": {"ε1": 2.3, "ε2": 20}, "dip_in_reflectance": {"wavelength_nm": 470, "reflectance_percent": 46}, "interband_ε2": {"0.5 eV": 30, "0.75 eV": 23, "1 eV": 24, "1.25 eV": 26, "1.5 eV": 26, "2 eV": 19, "3 eV": 18, "5 eV": 12}, "colour_CIELAB": {"L*": 75, "a*": 2, "b*": 2, "C*": 3}, "sunlight_absorbed_by_an_opaque_piece_percent": 45, "daylight_through_a_10_nm_film_percent": 25, "width_of_hyperbolic_range_eV": 0.0, "absorption_of_a_small_sphere_in_water_um2_per_um3": {"400 to 700 nm": 12, "700 to 1350 nm": 5.1}, "mean_interband_ε2_from_800_to_2500_nm": 25}, "ground_state": {"method": "r²SCAN", "program": "dft", "energy_above_hull_meV_per_atom": 0, "magnetic_order": "none"}, "notes_on_the_results": {"notes": ["The free electrons' plasma energy is 4.72 eV (5.0 along a, 4.6 along b and 4.6 along c). The mean ε₁ first rises through zero at 0.94 eV, but with an ε₂ of 25 that is too damped to count as a plasmon. The lowest zero that is sharp, or has little loss, is the plasmon at 12.08 eV.", "Up to 8 eV, the mean ε₂ of the transitions between bands has a local peak of 21 at 3.6 eV. It is already over 1 at 0.3 eV, the lowest energy that is looked at, so no onset is given. A clear window, in which it stays under 1 just above the plasmon, is looked for only where the plasmon lies under 5 eV.", "At 633 nm, by axis, ε is 2.3 + 20i along a, 4.9 + 22i along b and −0.43 + 19i along c.", "The absorption of a small sphere of it in water has no strong, clear peak between 0.5 and 5 eV, but rises to 46 μm² per μm³ by 5 eV. The sphere's plasmon needs ε₁ near −3.5 and a small ε₂.", "From 3.63 eV to 4.04 eV, ε₁ is negative for one polarisation and positive for another, and that is the widest of several such stretches. But to count as hyperbolic it has to be larger in size than ε₂ in both, and no such range is 0.05 eV wide. Within that stretch it comes nearest at 3.80 eV, where ε is −1.1 + 21i along a, −3.9 + 20i along b and 2.3 + 18i along c."]}, "run_times": {"this_property": ["r²SCAN single point with independent-particle optics (12 atoms, 320 k-points, 80-point k-mesh for the optics, 208 bands, k·p interpolation between the k-points): 3.2 min on 4 vCPUs (AMD EPYC)."]}}